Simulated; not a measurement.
{"formula": "MoRu7", "space_group": "P-6m2", "property": "dilute substitutional solute", "of": {"solute": "Ba"}, "method": {"name": "r²SCAN supercell, relaxed in a fixed cell and corrected for its strain", "program": "dft", "known_error": "In pure non-magnetic metals, plain r²SCAN missed 22 measured heats of solution by 0.13 eV on average and up to 0.5, 32 changes of volume by 0.6 Å³ and up to 3.8, with transition metals' the worst, and 18 bindings with a vacancy by 0.07 eV and up to 0.2, and all three heats at saturation were 0.3 to 0.7 eV too high; no compound was checked."}, "notes": ["One atom of Ba took the place of one of Mo or Ru in a supercell of 48 atoms that repeats every 9.4 Å, and the atoms were relaxed in the fixed cell. Each of four unlike sites was calculated.", "No site between the atoms was calculated. Each relaxation kept its starting symmetry, so a lower form with less would have been missed. Zero-point motion and the entropy of vibrations are left out.", "An element's sites are numbered in the order in which the structure lists them."], "caution": "Some of these results are doubtful; see the notes after them.", "values": {"replaces": "Mo", "heat_of_solution_from_its_element_eV": 5.49, "chemical_potential_of_the_replaced_atom_for_that_heat_from_its_element_eV": -0.29, "heat_of_solution_at_saturation_eV": 5.49, "change_of_volume_Å3_per_solute_atom": 10.3}, "structure": {"cell": {"a": 5.436, "c": 4.293}, "sites": [["Mo", "1a", 0, 0, 0], ["Ru", "1d", "1/3", "2/3", 0.5], ["Ru", "3j", 0.497, 0.503, 0], ["Ru", "3k", 0.8311, 0.1689, 0.5]], "relaxed_in": "r²SCAN", "starting_structure": "an ordered model of a disordered alloy, made by putting other elements into a structure from the Materials Project or the Crystallography Open Database and relaxing it with the learned potential PET-OMat"}, "ground_state": {"method": "r²SCAN", "program": "dft", "energy_above_hull_meV_per_atom": 0, "magnetic_order": "none"}, "notes_on_the_results": {"notes": ["Its heat of solution on Mo is 5.49 eV, counted from bcc Ba (space group Im-3m). That is for the growth of the host that favours the solute most, with a chemical potential, counted from the element at 0 K, of −0.29 eV for Mo, in equilibrium with elemental Ru. It would be 5.91 eV on Ru3, 5.92 eV on Ru2 and 6.02 eV on Ru1, in the growth that favours each. So those differences aren't site preferences. In a growth in which the host is poorest in Mo, the Ba prefers the site of Mo to that of Ru3 by 0.44 eV. In a growth in which the host is poorest in Ru, the Ba prefers the site of Mo to that of Ru3 by 0.26 eV. None of the compounds of Ba that were calculated would form first in that growth, so the heat at saturation is the same. The higher that is, the less dissolves.", "Relaxing moves the nearest atoms: 12 Ru by 0.10 Å outwards on average. By the cell's stress and the host's bulk modulus, each atom of Ba would swell the crystal by 10.3 Å³, or 75% of a mean atom's volume. For the fixed cell's strain, 0.11 eV has been taken off its energy there. For so large a misfit, larger cells changed the heats by up to 0.2 eV in our tests. No moment was put on the solute."]}, "run_times": {"this_property": ["Choice of a supercell: 3 s on 16 vCPUs (AMD EPYC).", "r²SCAN single point, 3 runs (8 atoms, 1,296 k-points): 19 to 24 s each on 4 vCPUs, summing to 65 s.", "r²SCAN single point, 8 runs (48 atoms): from 54 s (3×3×3 k-mesh, spin-polarised) to 3.4 min (6×6×6 k-mesh) on 16 vCPUs (AMD EPYC), summing to 14 min.", "r²SCAN relaxation in a fixed cell, 8 runs (48 atoms, 3×3×3 k-mesh): from 39 s to 1.7 min (both of those: 6 steps) on 16 vCPUs (AMD EPYC), summing to 7.8 min.", "Together these used 6.0 vCPU-hours.", "Its runs, timed or not, include those on the perfect crystal, but not any shared ones behind its elements' energies and its competing phases."]}}